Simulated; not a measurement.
{"property": "core-level binding energies and their shifts (XPS)", "surface": "bare Ta(110)", "species": "What this step leaves on the surface.", "step": "Ligand's decomposition on a metal, on bare Ta(110): first NH₂ is adsorbed alone; and in this step it breaks at its N–H bond", "equation": "NH₂* → NH* + H*", "notation": "A star marks what is bound to the surface.", "molecules": ["NH₃, ammonia"], "structure_from": "r²SCAN+rVV10 in our DFT code relaxed it, after a search with a learned potential. In that functional the step's energy is -1.88 eV, where a negative one is downhill. That doesn't show that the step occurs, and the product may have lower forms.", "series": ["Core levels after a step on several surfaces: first NH₂ is adsorbed alone; and in this step it breaks at its N–H bond, changing the surface"], "slab": "The slab was cut from the bulk crystal, with 4 atomic layers. The lowest 2 are held at the bulk's places. Here its cell has 64 Ta, N and 2 H in all, on 1.23 nm², which makes 0.81 of the added species per nm².", "definition": "A binding energy is the energy that takes one electron out of that atom's core shell, with the other electrons relaxed and the nuclei held, as in the main line of an X-ray photoelectron spectrum (XPS). It counts from the Fermi level. For a shift from a gas, the clean face's work function is added. A shift is this line less the other, so that a positive one is a higher binding energy. Its initial-state part is the change in the depth of the shell's Kohn–Sham level without a hole, and its final-state part is the rest, which is negative where the hole is better screened. Satellites, multiplets and vibrations are left out.", "method": "Plane-wave PAW DFT in VASP 6.6.1, in r²SCAN, RPBE and PBEsol, all on that one structure, with a cutoff of 450 eV, real-space projectors, Gaussian smearing of 0.15 eV, a shifted 3×3 mesh, and the Coulomb kernel cut off across the vacuum. The PAW files are Ta_pv, N_GW and H. Each energy is the difference of two self-consistent total energies, with and without the hole (ΔSCF). The hole is spherical and has no spin, and the rest of the core is frozen. The runs have no spin. The electron goes to the Fermi level. Our own classical correction, for a charge and its mirror image with the calculated dipole, takes out the repulsion of the hole's periodic images. Charges are Bader's, from critic2, and count the hole's own. They're only a rough guide to a shift, since a hole makes its atom's basin swell, and the border between two atoms of one element moves easily. So a species' gain of Bader electrons overstates what the hole draws from the slab, most of all where its atom is bonded to the surface. A bond here is a distance within about 0.4 Å of the sum of two covalent radii.", "scale": "The calculation gives only differences, so each functional is made to match one measured line of each element, which no shift depends on: N 1s at 405.52 eV in NH3 gas (as given by Jana and Herbert, 2023); Ta 4f7/2 at 21.6 eV from the Fermi level in tantalum (as given by the X-Ray Data Booklet).", "known_errors": "Our lab check was on faces of metals, clean and with atoms or small molecules. r²SCAN missed 19 measured shifts of the substrate's own top atoms by 0.07 eV on average, or 20% of their mean size (RPBE by 0.06 eV and PBEsol by 0.06 eV), and by 0.1 at most, and had the right sign in 15 of the 15 of 0.2 eV or more. It missed 34 binding energies by 0.20 eV on average, or 0.05% (RPBE by 0.26 eV and PBEsol by 0.27 eV), and by 0.7 at most. In a change of those from one species or surface to another it missed by 0.29 eV, or 23% of the changes' mean size. That met our own marks. On the molecules by which we chose the PAW files, r²SCAN's shifts differed on average from those of all-electron PySCF, whose whole core relaxes, by 0.04 eV for N (1%; 8 molecules; 0.02 eV in the final-state part alone) and 0.19 eV for Ta (6%; 3 molecules; 0.07 eV in the final-state part alone). In tests on Al, Cu or Ru, a line moved by 0.02 eV on average and 0.07 at most with the holes twice as far apart, at the same coverage (6 holes, in PBEsol); by 0.01 eV on average and 0.02 at most with a finer k-mesh (6 holes, in PBEsol); by 0.04 eV on average and 0.14 at most with a cutoff of 600 eV and exact projectors (6 holes, in r²SCAN). At the top of a tall species the holes' distance moved one by 0.11 eV. No thicker slab of a metal was tested. No shift of a surface species from a free molecule was checked against measurements, and such a one also has the error of the face's vacuum level. The lines are for this coverage, and include the field of the species in the other cells. In three PBEsol tests outside metals, a quarter of the coverage moved a line by 0.14 to 0.37 eV, or 14 to 27% of the species' change to the vacuum level. A line also depends on its structure: bonds 0.02 Å shorter moved one molecule's Hf 4f by 0.22 eV.", "substrate": {"about": "Its own lines are of a hole in a supercell of 64 atoms of the bulk crystal, at the slab's calculated lattice. The scales' crystals have lattices of their own, so even a pure metal's line can differ a little from the one that sets its scale.", "binding_energy_eV": {"Ta 4f7/2": {"r²SCAN": 21.57, "RPBE": 21.57, "PBEsol": 21.57}}, "clean_face's_work_function_eV": {"r²SCAN": 4.89, "RPBE": 4.66, "PBEsol": 4.88}, "work_function_with_the_species_in_r²SCAN_eV": 4.62}, "lines": [{"line": "N 1s", "atom": "N1", "which_is": "N in NH, bonded to H, and to 4 Ta of the surface", "atoms_like_it_with_itself": 1, "bond_lengths_ang": {"H": [1.02], "surface Ta": [2.07, 2.08, 2.51, 2.64]}, "height_over_the_clean_face's_outermost_heavy_atom_ang": 1.2, "binding_energy_eV": {"r²SCAN": 397.29, "RPBE": 397.38, "PBEsol": 397.53}, "shifts": [{"from": "free NH3's N bonded to 3 H", "eV": {"r²SCAN": -3.34, "RPBE": -3.48, "PBEsol": -3.11}, "initial-state_part_in_r²SCAN_eV": 1.64, "final-state_part_in_r²SCAN_eV": -4.98}], "in_r²SCAN": {"bader_charge_without_and_with_the_hole_e": [-1.55, -1.37], "species'_gain_of_bader_electrons_with_the_hole": 0.61, "correction_for_the_hole's_images_already_included_eV": 0.0}}, {"line": "Ta 4f7/2", "atom": "Ta2", "which_is": "surface Ta bonded to H and 10 Ta, and to N of the species", "atoms_like_it_with_itself": 1, "bond_lengths_ang": {"H": [2.05], "Ta": "2.81 to 3.31", "species N": [2.51]}, "height_over_the_clean_face's_outermost_heavy_atom_ang": 0.1, "binding_energy_eV": {"r²SCAN": 22.21, "RPBE": 22.17, "PBEsol": 22.17}, "shifts": [{"from": "the substrate's own line", "eV": {"r²SCAN": 0.64, "RPBE": 0.61, "PBEsol": 0.61}, "initial-state_part_in_r²SCAN_eV": 0.76, "final-state_part_in_r²SCAN_eV": -0.12}], "in_r²SCAN": {"bader_charge_without_and_with_the_hole_e": [0.35, -0.34], "correction_for_the_hole's_images_already_included_eV": 0.0}}, {"line": "Ta 4f7/2", "atom": "Ta3", "which_is": "surface Ta bonded to H and 10 Ta", "atoms_like_it_with_itself": 2, "bond_lengths_ang": {"H": [2.02], "Ta": "2.77 to 3.34"}, "height_over_the_clean_face's_outermost_heavy_atom_ang": 0.0, "binding_energy_eV": {"r²SCAN": 21.93, "RPBE": 21.91, "PBEsol": 21.91}, "shifts": [{"from": "the substrate's own line", "eV": {"r²SCAN": 0.36, "RPBE": 0.34, "PBEsol": 0.34}, "initial-state_part_in_r²SCAN_eV": 0.45, "final-state_part_in_r²SCAN_eV": -0.09}], "in_r²SCAN": {"bader_charge_without_and_with_the_hole_e": [0.09, -0.61], "range_of_the_like_atoms'_initial-state_shifts_from_this_one_eV": [0.0, 0.1], "correction_for_the_hole's_images_already_included_eV": 0.0}}, {"line": "Ta 4f7/2", "atom": "Ta4", "which_is": "surface Ta bonded to 10 Ta, and to N of the species", "atoms_like_it_with_itself": 3, "bond_lengths_ang": {"Ta": "2.79 to 3.42", "species N": [2.07]}, "height_over_the_clean_face's_outermost_heavy_atom_ang": 0.0, "binding_energy_eV": {"r²SCAN": 22.08, "RPBE": 22.04, "PBEsol": 22.03}, "shifts": [{"from": "the substrate's own line", "eV": {"r²SCAN": 0.52, "RPBE": 0.47, "PBEsol": 0.46}, "initial-state_part_in_r²SCAN_eV": 0.53, "final-state_part_in_r²SCAN_eV": -0.01}], "in_r²SCAN": {"bader_charge_without_and_with_the_hole_e": [0.35, -0.36], "range_of_the_like_atoms'_initial-state_shifts_from_this_one_eV": [-0.02, 0.12], "correction_for_the_hole's_images_already_included_eV": 0.0}}], "agreement_of_the_functionals": {"shifts_whose_sign_they_agree_on": 4, "shifts_whose_sign_they_disagree_on": 0, "their_mean_span": "0.12 eV, or 10% of the shifts' mean size"}, "clean_face's_top_atoms'_binding_energies_in_r²SCAN_eV": ["Ta bonded to 10 Ta, 0.0 Å deep: 21.91", "Ta bonded to 14 Ta, 2.2 Å deep: 21.58"], "structure": {"about": "In Å, with z along the outward normal. The atoms with lines are numbered, and the rest of the species and the slab's nearest atoms follow.", "cell_ang": [[11.41, 0.0, 0.0], [-3.803, 10.757, 0.0], [0.0, 0.0, 20.0]], "atoms": ["N1 0.00 0.00 0.00", "Ta2 -1.83 1.29 -1.13", "Ta3 -2.86 3.99 -1.20", "Ta4 1.05 1.34 -1.18", "H 0.02 -0.01 1.02", "H -1.47 3.03 -0.11", "Ta -0.96 -1.43 -1.18", "Ta 1.92 -1.39 -1.18", "Ta -3.78 2.66 -3.44", "Ta -1.88 5.34 -3.43", "Ta 1.94 2.67 -3.47", "Ta -0.92 2.65 -3.42", "Ta 3.87 1.28 -1.21", "Ta -2.82 -0.03 -3.44", "Ta 0.03 -0.03 -3.45", "Ta -3.76 6.69 -1.21", "Ta -5.70 4.01 -1.20", "Ta -0.01 3.99 -1.17", "Ta -4.73 1.33 -1.19", "Ta -4.73 5.35 -3.44", "Ta 2.89 -0.04 -3.44", "Ta 2.87 4.00 -1.22", "Ta -3.78 -1.34 -1.22", "Ta -0.90 6.70 -1.19"]}, "run_times": ["the ground state of a slab in VASP, in PBEsol and then RPBE and then r²SCAN (67 atoms): 1,619 s on 16 vCPUs (AMD EPYC).", "a core hole of a slab in VASP, in PBEsol and then RPBE and then r²SCAN, 4 runs (67 atoms): 1,723 to 2,492 s each on 16 vCPUs (AMD EPYC, Intel Xeon)."]}